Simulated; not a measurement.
{"formula": "VMn3Co4", "space_group": "I4/mmm", "property": "orbital make-up of the electronic states", "method": {"name": "r²SCAN, with Löwdin's projections of the states", "program": "our DFT code", "known_error": "In our tests on 61 crystals, our DFT code and VASP agreed within 0.05 eV on a centre and 1 point on a share nine times in ten, but another choice of orbitals often changes a share by 10 to 60% of itself, and typically moves a centre by 0.1 eV, or by 0.3 for an early metal's d and 0.7 for a metal's p."}, "notes": ["Our DFT code projects the states on free atoms' orbitals, made orthogonal by Löwdin's method, and our own script averages over energy, so counts and shares are approximate.", "A shell's centre is the mean energy of the middle 80% of its filled states, over all its element's atoms, and its marks are the means around their 10% and 90% points. Its count includes its share of the bonds, so a formally empty shell has one too.", "Energies are from the Fermi level, and states are counted down to −12 eV, or −17 for V 3d. A shell may have gaps between its marks, so its centre is a mean and needn't be a level. Weight in a distant band can pull a mark far out, and the centre too.", "Densities of states are of both spins, and are converged to about 5%, except beside narrow peaks and in dips. Those at the Fermi level are averaged over about 0.1 eV, so beside a steep edge they take in its tail.", "The rest of the states lies in shells that aren't named, such as most elements' outer s, or in no orbital, as between the atoms. Most metals' empty p shells aren't projected on, so their neighbours' counts and shares take in part of that weight.", "The remaining notes are on the crystal's structure and ground state.", "r²SCAN can give a metal moments that are too large, or that the real one lacks, and can choose the wrong order.", "r²SCAN's large moments on Mn made several metals' volumes over 5% too large in our tests."], "caution": "The crystal's structure or ground state is in some doubt; see the notes after the results.", "structure": {"cell": {"a": 4.054, "c": 11.516}, "sites": [["V", "2a", 0, 0, 0], ["Mn", "2b", 0, 0, 0.5], ["Mn", "4e", 0, 0, 0.2514], ["Co", "8g", 0, 0.5, 0.1221]], "relaxed_in": "r²SCAN", "starting_structure": "a calculated one from the Alexandria database"}, "values": {"filled_shells": {"V 3d": {"electrons_per_atom": 3.9, "centre_eV": -2.73, "lower_mark_eV": -4.4, "upper_mark_eV": -1.1}, "Mn 3d": {"electrons_per_atom": 5.8, "centre_eV": -2.32, "lower_mark_eV": -4.4, "upper_mark_eV": -0.9}, "Co 3d": {"electrons_per_atom": 7.8, "centre_eV": -2.27, "lower_mark_eV": -4.1, "upper_mark_eV": -0.9}}, "states_at_the_fermi_level_per_eV_per_atom": 0.2, "mean_states_per_eV_per_atom_in_ranges_from_the_fermi_level": {"−1.5 to 0 eV": 1.41, "−0.3 to 0 eV": 0.21, "0 to 0.3 eV": 0.26, "0 to 1.5 eV": 0.77}, "shares_at_the_fermi_level_percent": {"Mn 3d": 27, "V 3d": 22, "Co 3d": 21, "the rest": 30}, "states_at_the_fermi_level_per_eV_per_atom_of_its_element": {"V 3d": 0.35, "Mn 3d": 0.14, "Co 3d": 0.083}}, "ground_state": {"method": "r²SCAN", "program": "our DFT code", "energy_above_hull_meV_per_atom": 0, "magnetic_order": "ferrimagnetic"}, "notes_on_the_results": {"notes": ["Within 1.5 eV of the Fermi level the density of states, per eV and atom and averaged over about 0.1 eV, is highest (2.86) at −1.25 eV. It stays above half of that from −2.08 to −0.83 eV, which reaches beyond those 1.5 eV. Within 1.5 eV of the Fermi level it is lowest (0.18) at −0.05 eV.", "The remaining notes are on the crystal's structure and ground state.", "The crystal's relaxation moved far from the starting structure."]}, "run_times": {"this_property": ["Our DFT code, r²SCAN single point with density of states (8 atoms, 9×9×9 k-mesh, 17×17×17 k-mesh for the density of states, spin-polarised): 50 s on 16 vCPUs (AMD EPYC)."]}}